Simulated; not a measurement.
{"formula": "CuV3(PO4)6", "space_group": "R3", "property": "a calculation that gave no result", "of": {"calculation": "a core-hole calculation", "settings": {"element": "P", "functional": "hse06"}}, "method": {"name": "a core-hole calculation in HSE06, for the crystal as relaxed in r²SCAN", "program": "dft"}, "notes": ["The remaining notes are on the crystal's structure and ground state.", "r²SCAN can choose the wrong magnetic order, or give one to a crystal that really has none."], "caution": "The crystal's structure or ground state is in some doubt; see the notes after the results.", "structure": {"cell": {"a": 8.246, "c": 21.459}, "sites": [["Cu", "3a", 0, 0, 0.0019], ["V", "3a", 0, 0, 0.2203], ["V", "3a", 0, 0, 0.4972], ["V", "3a", 0, 0, 0.7148], ["P", "9b", 0.0046, 0.2812, 0.1063], ["P", "9b", 0.0014, 0.7203, 0.6083], ["O", "9b", -0.0107, 0.8127, 0.5477], ["O", "9b", 0.0686, 0.2131, 0.7608], ["O", "9b", -0.0048, 0.8175, 0.2684], ["O", "9b", 0.0812, 0.2224, 0.0527], ["O", "9b", 0.1428, 0.4922, 0.116], ["O", "9b", 0.1924, 0.7333, 0.3296], ["O", "9b", 0.1556, 0.4758, 0.834], ["O", "9b", 0.1952, 0.7503, 0.6149]], "relaxed_in": "r²SCAN", "starting_structure": "a calculated one from the Materials Project"}, "ground_state": {"method": "r²SCAN", "program": "dft", "energy_above_hull_meV_per_atom": 41, "magnetic_order": "antiferromagnetic"}, "notes_on_the_results": {"notes": ["The supercell needed more memory than a run is given here.", "The remaining notes are on the crystal's structure and ground state.", "Without a U, the gap in r²SCAN of a compound with moments on an open d shell can be several times too narrow."]}, "run_times": {"this_calculation": ["HSE06 single point (68 atoms, 16 k-points, spin-polarised): 2.8 min on 16 vCPUs (AMD EPYC).", "PBEsol+U DFPT permittivity and Born charges with their ground state (68 atoms, 32 k-points, further k-points of its own for the field's response, spin-polarised): 4.5 min on 16 vCPUs (AMD EPYC).", "pydefect, image-charge correction: 2 s on 4 vCPUs (AMD EPYC).", "HSE06 ΔSCF core-level binding energy from a ground state and a core-hole run, out of memory (272 atoms, 4 k-points, spin-polarised): 5.7 min on 16 vCPUs (Intel Xeon).", "Together these used 3.5 vCPU-hours."]}}